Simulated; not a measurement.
{"formula": "MgCd3S4", "space_group": "P-43m", "property": "point defect", "of": {"defect": "Cd on S's site"}, "method": {"name": "r²SCAN+rVV10 supercell at one k-point, searched from several starting structures in PBEsol, corrected for its size, and set against HSE06's band edges", "program": "VASP 6.6.1, with our DFT code for the band edges and the permittivity, and pydefect 0.10.1 for the correction", "known_error": "This sort of defect wasn't checked systematically, but donors' levels deeper than 0.1 eV were 0.4 eV from measured ones on average, and anion vacancies' 0.6 eV; formation energies were 0.5 eV off for Schottky and Frenkel pairs, nearly all in halides, and a like calculation of neutral oxygen vacancies was 0.8 eV off."}, "notes": ["Charges from +2 to −4 were calculated, in a supercell of 48 atoms whose images lie 10.0 Å apart. There, at one mean-value k-point, away from Γ, VASP relaxed 24 defect structures with PBEsol, and then, with r²SCAN+rVV10, the best at each charge that the defect held. A relaxation stops, often at its first step in the second functional, once it is predicted to gain under 4 meV more in the first or 8 meV in the second, and that gain is counted. One that runs out of steps may have up to 50 meV left. The size correction (after Kumagai and Oba) uses a static permittivity of 8.1.", "The remaining notes are on the crystal's structure and ground state.", "The gap in r²SCAN+rVV10 is typically 20 to 30% too narrow, by our tests."], "caution": "Some of these results are doubtful; see the notes after them.", "structure": {"cell": {"a": 5.798}, "sites": [["Mg", "1a", 0, 0, 0], ["Cd", "3c", 0, 0.5, 0.5], ["S", "4e", 0.2435, 0.2435, 0.2435]], "relaxed_in": "r²SCAN+rVV10", "starting_structure": "a calculated one from the Alexandria database"}, "values": {"host_band_gap_eV": 2.7, "stable_charges": [2, 0], "further_charges_may_be_stable": true, "transition_levels": [{"charges": "+2/0", "above_valence_band_eV": 1.87, "below_conduction_band_eV": 0.82}], "formation_energy_with_fermi_level_at_valence_band_top_eV": {"+2": -0.74, "+1": 1.14, "0": 3.0, "-1": 6.05, "-2": 9.29}, "formation_energy_with_fermi_level_in_mid_gap_eV": 1.95, "growth_for_these_energies": {"favours_the_defect": "most", "chemical_potentials_from_elements_at_0_K_eV": {"Cd": 0.0, "S": -1.57}, "in_equilibrium_with": ["the phases into which the crystal would decompose, in its place", "elemental Cd", "solid CdS from the Materials Project"]}, "opposite_growth": {"chemical_potentials_from_elements_at_0_K_eV": {"Cd": -1.56, "S": -0.01}, "in_equilibrium_with": ["the phases into which the crystal would decompose, in its place", "solid CdS from the Materials Project", "solid MgS from the Materials Project", "solid MgS₂ (structure by analogy)"], "adds_to_formation_energy_eV": 3.11}, "capture_of_a_carrier": {"charge_before": 0, "captures": "hole", "zero_phonon_line_eV": 1.86, "relaxation_energy_eV": 0.55, "mean_phonon_energy_meV": 21, "huang_rhys_factor": null, "classical_barrier_to_nonradiative_capture_eV": 0.77, "emission_peak_if_radiative_eV": 1.31, "emission_width_at_300_K_eV": 0.41}}, "ground_state": {"method": "r²SCAN+rVV10", "program": "our DFT code", "energy_above_hull_meV_per_atom": 17, "magnetic_order": "none"}, "notes_on_the_results": {"notes": ["Aligned by the mean electrostatic potential, HSE06's valence-band top lies 0.38 eV below r²SCAN+rVV10's, and its conduction-band bottom 0.22 eV above r²SCAN+rVV10's, whose gap is 2.09 eV with the supercell's settings. Unless it is said below, a deep level stays put while those edges move, so its depth changes by that edge's shift.", "The level (+2/0) takes more than one electron at once, but there the charge +1 lies 0.01 eV higher, so near that a negative U isn't shown. No negative state was found to be stable in the gap (though the crossing (0/−1) lies only 0.35 eV inside the conduction band).", "At a charge of 0, it has 3 Cd at 2.68 to 2.81 Å and 1 Mg at 2.79 Å, where S had 1 Mg at 2.45 Å and 3 Cd at 2.53 Å, and lies 0.4 Å off the site, and 2 Cd atoms have moved 0.7 to 0.9 Å off their sites. At a charge of +2, it has 3 Cd at 3.05 Å and 1 Mg at 3.11 Å, where S had 1 Mg at 2.45 Å and 3 Cd at 2.53 Å.", "These energies put the crystal 17 meV per atom above its competing phases of other formulas, which is within the functional's error, so it is taken as level with them, which narrows the chemical potentials' range or fixes them.", "At a charge of 0 the defect can capture a hole from the valence-band top, which frees 1.86 eV. The atoms then move, by 16.5 amu^½ Å in mass-weighted distance, and give 0.55 eV to phonons, so the emission peaks at 1.31 eV. Of that relaxation, 0.16 eV is the correction for the cell's size, mostly for the ions' polarisation beyond it. The motion and its forces are only those within the cell. By the forces that set off that motion, the phonons' mean energy is 21 meV, and so the Huang–Rhys factor is 26. That makes the band 0.25 eV wide at half its height in the cold, and 0.41 eV at 300 K. The two states' parabolas cross 0.77 eV up, which is the classical barrier to capture without light. Any error in HSE06's gap passes into these energies. This capture is at the level (+1/0), 1.86 eV above the valence-band top and 0.84 eV below the conduction-band bottom. That isn't among the levels above, since the state at a charge of +1 misses being stable by 0.01 eV where it comes nearest. In that state, with one unpaired electron and 56% of the atoms' spin on three Cd, it has 3 Cd at 2.76 to 2.95 Å and 1 Mg at 3.11 Å, where S had 1 Mg at 2.45 Å and 3 Cd at 2.53 Å. Stiff modes rule the phonons' mean energy, and far softer ones the atoms' motion, so that Huang–Rhys factor can't be trusted. In our tests in GaN, this method's emission peaks were 0.15 to 0.9 eV too low.", "These numbers aren't settled, and are only for information. With the Fermi level at the valence-band top, the formation energy came out at 17.35 eV at a charge of −4.", "With the Fermi level at the valence-band top, the formation energy is 13.02 eV at a charge of −3. By these runs that charge is never stable, and in a larger cell the defect may not keep it.", "With the Fermi level less than 0.37 eV above the valence-band top its energy is below zero, so it would form until it had pushed the Fermi level back.", "Only the nearest neighbours are listed, so longer bonds may be left out. HSE06 often makes so wide a gap too narrow, by a few tenths of an eV or, in the widest, by over 2 eV, so levels may lie further from one edge or both than is given, and one just inside the true gap may be missed. The edges' error also passes into the formation energies of charged states, and of those with a shallow or localised carrier."]}, "run_times": {"this_property": ["Our DFT code, r²SCAN single point, 2 runs (8 atoms): 6 s (54 k-points) and 8 s (256 k-points) on 4 vCPUs (AMD EPYC).", "Our DFT code, r²SCAN single point with band energies, 3 runs (8 atoms): from 7 s (54 k-points, bands at 2 k-points) to 9 s (54 k-points, bands at 19 k-points) on 4 vCPUs (AMD EPYC), summing to 24 s.", "Our DFT code, HSE06 single point (8 atoms, 54 k-points): 14 s on 16 vCPUs (AMD EPYC).", "Our DFT code, r²SCAN DFPT Γ-point phonons, permittivity and Born charges with their ground state (8 atoms, 5×5×5 k-mesh, further k-points of its own for the field's response): 25 s on 16 vCPUs (AMD EPYC).", "pydefect, finite-size charge corrections, 29 runs: 2 to 3 s each on 4 vCPUs (AMD EPYC), summing to 62 s.", "Its runs, timed or not, include those on the perfect crystal, and any on an element, but not those behind its hull of competing phases."]}}